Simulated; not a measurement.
{"formula": "V2Cr2Al", "space_group": "R-3m", "property": "Bader charges", "method": {"name": "r²SCAN, with Bader's analysis of the density", "program": "our DFT code", "known_error": "In our tests on over 100 crystals, our DFT code's and VASP's mean charges of an element differed by 0.01 e in the median, and by about 0.3 e at most, in perchlorates, where our DFT code's match a calculation with all the electrons."}, "notes": ["A Bader charge is not an oxidation state: in a salt it's usually smaller, and in an alloy it also counts how the atoms share the space.", "Our own script averages the atoms' charges, and gives any maximum of the density on a bond between two like atoms of a non-metal or metalloid to those atoms.", "Electrons between the atoms, as in an electride, count as an atom's unless the density has a maximum there.", "The remaining notes are on the crystal's structure and ground state.", "r²SCAN puts the magnetic metals Cr, Fe and Co too low in energy beside many of their compounds, so one that has been made can seem unstable, most of all where that element is among its competing phases.", "r²SCAN can give a metal moments that are too large, or that the real one lacks, and can choose the wrong order."], "structure": {"cell": {"a": 4.239, "c": 13}, "sites": [["V", "6c", 0, 0, 0.2092], ["Cr", "6c", 0, 0, 0.4076], ["Al", "3a", 0, 0, 0]], "relaxed_in": "r²SCAN", "starting_structure": "a calculated one from the Alexandria database"}, "values": {"mean_charges_e": {"V": 0.4, "Cr": -0.52, "Al": 0.25}, "mean_basin_volumes_Å3": {"V": 12.4, "Cr": 15.0, "Al": 12.7}}, "ground_state": {"method": "r²SCAN", "program": "our DFT code", "energy_above_hull_meV_per_atom": 82, "magnetic_order": "antiferromagnetic"}, "run_times": {"this_property": ["Our DFT code, r²SCAN single point with Bader charges (10 atoms, 722 k-points, spin-polarised): 25 s on 16 vCPUs (AMD EPYC)."]}}